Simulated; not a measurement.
{"material": "amorphous Al₂O₃", "defect": "I in place of O", "method": "These results are calculated by density functional theory, in the hybrid HSE06 unless a key names another functional. The film is modelled by 6 periodic cells, with no surface, which were chosen from 8 for a low energy and a wide gap. First the learned potential PET-MAD-S 1.6 quenched them from the melt at about 60 K/ps, with springs to keep hot anions from pairing. r²SCAN then aged each by keeping whichever of over 100 local disturbances lowered it, and r²SCAN+rVV10 relaxed it to zero stress. Plain r²SCAN then relaxed its atoms once more. Each site is a random O atom of a cell. The film only relaxes about the defect, and isn't melted or annealed with it, so an impurity that was there during growth may be bonded otherwise. Our plane-wave PAW DFT code relaxed each charge at fixed volume and spin, first in r²SCAN (500 eV) from distorted starts and from the neighbouring charges' structures, and then in HSE06 (450 eV) from the best of those, at the k-point (¼, ¼, ¼), with Γ too for the band edges. Spin–orbit coupling and zero-point motion are left out. Charged cells have Kumagai and Oba's correction, and vertical levels that of Gake et al., both in our own code, with the film's dielectric constants from perturbation theory in r²SCAN, at Γ in one to three of its cells. A carrier that is trapped away from the defect gets a point charge of its own, even in a neutral cell. With a distant carrier the correction is rough, and can be off by more than the error stated below.", "known_error": "In our tests, mostly on vacancies, H and main-group guests in oxides and nitrides, a site's thermodynamic level in HSE06 moved by 0.05 eV in VASP at the same structures (root mean square), by 0.2 in a cell four times as large, and by 0.2 with 60% more starts, which moved a mean of six sites by 0.1. Most hardly moved, and a few by 1 eV or more. Those starts moved HSE06's vertical levels by 0.4 eV, and formation energies in both HSE06 and r²SCAN by 0.2, apart from two sites in Si₃N₄. Where we compared them, HSE06's gaps of such cells lay from about 1.5 eV under measured ones (SiO₂ and AlN) to about 1 over (Nb₂O₅), so whether a level near an edge is in a real film's gap isn't settled.", "check_against_measurements": "In HSE06, eleven vertical levels in amorphous oxides were 0.9 eV from measured absorption, photoemission and detrapping energies (root mean square), which misses our bar of 0.6, though an absorption also has the attraction that these leave out. The error in a change was 1.2 eV, against 2.1 for predicting none. HSE06's thermodynamic levels in two silicate glasses failed against redox potentials in melts: under 80% of pairs were in order, and changes were worse than predicting none. A melt compensates each charge and these cells don't, and the errors follow the defect's charge, by about 1 eV for each unit.", "definitions": "A level is the Fermi level at which two relaxed charges are equal in energy, whatever barrier lies between them. A vertical level keeps the atoms of its first charge, and has no attraction between electron and hole. Each method's edges are its own highest filled and lowest empty levels of the same cell with nothing added. They can be tail states, and they and the film's own traps can lie on the miscoordinated atoms that a fast quench leaves. U is the level at which a charge gains an electron less that at which it loses one. It is given only at sites where every carrier is on or beside the defect, so its mean needn't be the difference of the mean levels. A carrier counts as spread if under about half of it lies in a sphere of 15 atoms' volume. So small a cell can't hold a shallow, hydrogen-like state. A state with no unpaired electron is spin-restricted. Each method has its own state of each charge, which is the lowest that it found, except that one with a spread carrier has to be 0.7 eV lower to count, and one with a carrier trapped elsewhere 0.5 eV. Charges that weren't tried can be lower, as the film itself can trap further carriers. A bond is any contact within 0.45 Å of the covalent radii's sum that no third atom bridges at over 80°. But two cations, or two anions, that have two N or O neighbours in common count as bonded only if they share a filled orbital near the gap. Formation energies have the Fermi level at the method's own valence edge, and exchange atoms with solid I₂ and O₂ molecules. They leave out what the glass itself gained, where undoing the defect shows a gain. An atom's spin or share is that in its Voronoi cell. Where a state lists contacts between the film's cations, two that have an N or O neighbour in common appear only if they share a filled orbital near the gap. A real bond can be missing from that list.", "charges_tried": ["+1", "0", "−1"], "site": "5 of 6", "place_angstrom": [0.2, 6.18, 1.0], "bonds_of_the_O_that_was_there_in_r2scan": "Al at 1.73, Al at 1.75 Å", "the_host_cells_atoms_by_number_of_bonds_in_r2scan": {"Al": {"4": 24, "5": 18, "6": 2}, "O": {"2": 4, "3": 58, "4": 4}}, "structure_before_relaxing_made_from_the_r2scan_host": {"lattice_angstrom": [[10.76, 0.053, -0.124], [0.053, 10.451, 0.085], [-0.123, 0.085, 10.452]], "positions_angstrom": {"Al1": [5.57, 2.21, 2.63], "Al2": [6.56, 7.58, 10.44], "Al3": [8.26, 2.24, 7.97], "Al4": [1.29, 0.27, 4.81], "Al5": [3.82, 8.8, 1.04], "Al6": [1.55, 2.89, 6.32], "Al7": [9.18, 9.46, 0.87], "Al8": [4.74, 8.93, 8.48], "Al9": [1.46, 7.59, 5.53], "Al10": [5.71, 5.03, 8.74], "Al11": [4.79, 2.95, 6.31], "Al12": [0.52, 2.79, 3.82], "Al13": [7.01, 4.79, 1.19], "Al14": [9.42, 7.19, 7.05], "Al15": [5.37, 8.27, 4.06], "Al16": [2.75, 3.85, 2.06], "Al17": [10.48, 10.25, 8.64], "Al18": [10.44, 5.08, 5.86], "Al19": [2.83, 6.94, 2.74], "Al20": [4.54, 10.47, 5.92], "Al21": [7.46, 10.22, 8.78], "Al22": [10.41, 4.63, 1.31], "Al23": [8.62, 9.51, 6.16], "Al24": [3.4, 6.16, 10.21], "Al25": [3.14, 4.82, 4.74], "Al26": [3.12, 3.59, 9.37], "Al27": [5.78, 2.25, 10.0], "Al28": [2.93, 1.21, 8.31], "Al29": [8.92, 5.18, 9.27], "Al30": [6.13, 7.31, 6.44], "Al31": [8.54, 0.95, 3.16], "Al32": [6.01, 5.14, 3.85], "Al33": [3.06, 6.56, 7.48], "Al34": [6.32, 10.14, 1.97], "Al35": [1.05, 0.19, 1.58], "Al36": [1.97, 8.87, 8.66], "Al37": [7.49, 4.44, 6.65], "Al38": [0.41, 7.01, 9.93], "Al39": [7.26, 1.35, 5.45], "Al40": [3.32, 0.72, 3.01], "Al41": [8.61, 3.69, 3.66], "Al42": [7.81, 7.52, 2.64], "Al43": [0.09, 2.44, 9.64], "Al44": [0.0, 8.19, 3.4], "O45": [5.49, 1.46, 5.67], "O46": [1.37, 1.04, 3.14], "O47": [6.76, 8.82, 3.2], "O48": [6.01, 1.39, 1.1], "O49": [0.59, 1.65, 5.54], "O50": [2.71, 6.13, 5.79], "O51": [1.42, 7.17, 3.69], "O52": [3.29, 5.27, 3.04], "O53": [8.05, 2.66, 6.27], "O54": [7.42, 4.56, 4.71], "O55": [8.45, 0.11, 4.7], "O56": [7.04, 1.45, 9.08], "O57": [8.14, 3.91, 8.41], "O58": [0.55, 8.76, 9.71], "O59": [2.18, 8.19, 7.05], "O60": [5.66, 6.67, 4.78], "O61": [8.12, 8.06, 0.96], "O62": [2.06, 6.72, 9.09], "O63": [5.58, 8.93, 0.88], "O64": [3.78, 5.03, 8.49], "O65": [10.69, 9.37, 1.88], "O66": [9.83, 6.63, 8.74], "O67": [9.94, 9.14, 7.24], "O68": [5.09, 0.41, 3.1], "O69": [5.96, 3.98, 10.24], "O70": [1.73, 2.61, 9.02], "O71": [7.2, 2.04, 3.66], "O72": [0.63, 9.15, 4.82], "O73": [3.06, 0.19, 4.79], "O74": [4.6, 7.49, 7.51], "O75": [3.69, 2.42, 2.53], "O76": [8.96, 9.92, 9.63], "O77": [0.31, 1.04, 0.32], "O78": [3.44, 9.02, 9.66], "O79": [9.87, 1.58, 8.32], "O80": [6.56, 5.89, 7.41], "O81": [1.49, 0.12, 8.21], "O82": [6.68, 6.2, 2.35], "O83": [2.82, 10.17, 1.64], "O84": [3.09, 4.43, 0.42], "O85": [3.17, 2.38, 6.88], "O86": [5.46, 9.03, 5.64], "O87": [3.96, 8.22, 3.06], "O88": [7.87, 7.94, 6.38], "O89": [8.11, 0.08, 1.75], "O90": [8.69, 4.37, 1.95], "O91": [10.12, 4.03, 10.1], "O92": [7.58, 5.92, 10.23], "O93": [5.14, 6.53, 10.01], "O94": [4.21, 10.43, 7.67], "O95": [2.98, 7.2, 1.03], "O96": [8.94, 5.47, 6.64], "O97": [10.19, 4.22, 4.36], "O98": [4.72, 4.14, 5.0], "O99": [0.75, 4.2, 7.04], "O100": [7.59, 0.22, 7.0], "O101": [0.03, 6.78, 6.06], "O102": [9.26, 7.51, 3.5], "O103": [5.93, 3.94, 2.46], "O104": [5.82, 3.59, 7.51], "O105": [4.11, 2.1, 9.4], "O106": [0.99, 3.67, 2.22], "O107": [6.44, 8.82, 8.99], "O108": [2.01, 3.51, 4.68], "O109": [9.7, 2.19, 3.15], "I110": [0.2, 6.18, 1.0]}}, "gap_in_hse06_ev": 5.31, "gap_in_r2scan_ev": 4.22, "levels": [{"charges": "+1/0", "above_valence_edge_in_hse06_ev": 5.18, "below_conduction_edge_in_hse06_ev": 0.13, "above_valence_edge_in_r2scan_ev": 4.26, "notes_on_hse06": ["Here a carrier lies mainly on the film's atoms beyond the defect's first neighbours at charge 0, in a trap that the film has anyway or that the defect made."]}, {"charges": "0/−1", "above_valence_edge_in_hse06_ev": 5.02, "below_conduction_edge_in_hse06_ev": 0.29, "above_valence_edge_in_r2scan_ev": 4.23, "notes_on_hse06": ["Here a carrier lies mainly on the film's atoms beyond the defect's first neighbours at charge 0 and −1, in a trap that the film has anyway or that the defect made."]}, {"charges": "+1/−1", "above_valence_edge_in_hse06_ev": 5.1, "below_conduction_edge_in_hse06_ev": 0.21, "above_valence_edge_in_r2scan_ev": 4.24, "notes_on_hse06": ["Here a carrier lies mainly on the film's atoms beyond the defect's first neighbours at charge −1, in a trap that the film has anyway or that the defect made."]}], "states_in_hse06": [{"charge": "+1", "unpaired_electrons": 0, "lowest_of_the_charges_tried_at_fermi_levels": "below 5.10 eV", "formation_energy_in_r2scan_ev": 2.25, "correction_included_in_hse06_ev": 0.52, "bonds_of_the_added_I": "Al at 2.49, Al at 2.92 Å", "unpaired_electrons_tried_in_either_method": [0], "starts": {"HSE06": 1, "r²SCAN": 8}, "largest_force_ev_per_angstrom": 0.037, "relaxed_positions_of_atoms_that_moved_over_0.15_angstrom": {"Al14": [9.34, 7.08, 6.92], "Al17": [10.43, 10.17, 8.43], "Al18": [10.36, 4.93, 5.85], "Al22": [10.16, 3.09, 1.34], "Al35": [1.03, 0.35, 1.61], "Al36": [2.06, 9.05, 8.54], "Al38": [0.45, 7.08, 9.55], "Al41": [8.39, 3.66, 3.67], "Al43": [0.17, 2.48, 9.44], "O51": [1.47, 7.32, 3.75], "O54": [7.28, 4.52, 4.75], "O58": [0.59, 8.81, 9.49], "O65": [10.68, 9.53, 1.86], "O67": [9.88, 9.05, 7.14], "O77": [0.23, 1.49, 0.56], "O81": [1.5, 0.24, 8.1], "O82": [6.84, 6.12, 2.43], "O90": [8.53, 3.89, 1.86], "O91": [10.07, 3.88, 10.11], "O96": [8.86, 5.43, 6.49], "O97": [10.01, 4.0, 4.37], "O99": [0.5, 3.97, 7.16], "O102": [9.22, 7.81, 3.61], "O106": [0.99, 3.46, 2.28], "O108": [1.87, 3.62, 4.79], "O109": [9.86, 2.0, 2.85], "I110": [0.02, 6.23, 1.4]}}, {"charge": "0", "unpaired_electrons": 1, "carriers": "some trapped elsewhere in the film", "formation_energy_in_r2scan_ev": 6.51, "bonds_of_the_added_I": "Al at 2.51, Al at 2.93 Å", "atoms_with_most_spin": [{"atom": "Al8", "spin": 0.27, "from_the_added_atom_angstrom": 6.5, "bonds": "O at 1.79, O at 1.83, O at 1.86, O at 1.89 Å"}, {"atom": "Al21", "spin": 0.26, "from_the_added_atom_angstrom": 5.9, "bonds": "O at 1.80, O at 1.80, O at 1.81, O at 1.84 Å"}, {"atom": "O107", "spin": 0.12, "from_the_added_atom_angstrom": 5.3, "bonds": "Al at 1.80, Al at 1.81, Al at 1.86 Å"}], "other_minima": [{"uncorrected_energy_over_this_in_hse06_ev": 0.26, "unpaired_electrons": 1}, {"uncorrected_energy_over_this_in_hse06_ev": 0.53, "unpaired_electrons": 1, "carriers": "on or beside the defect"}], "unpaired_electrons_tried_in_either_method": [1], "starts": {"HSE06": 3, "r²SCAN": 15}, "largest_force_ev_per_angstrom": 0.034, "relaxed_positions_of_atoms_that_moved_over_0.15_angstrom": {"Al2": [6.68, 7.47, 10.39], "Al8": [4.94, 9.1, 8.63], "Al14": [9.35, 7.11, 6.9], "Al17": [10.4, 10.17, 8.45], "Al18": [10.35, 4.95, 5.83], "Al22": [10.15, 3.07, 1.35], "Al36": [2.15, 9.18, 8.48], "Al38": [0.51, 7.11, 9.49], "Al41": [8.37, 3.64, 3.68], "Al43": [0.18, 2.46, 9.45], "O51": [1.49, 7.32, 3.75], "O54": [7.27, 4.51, 4.75], "O56": [7.25, 1.53, 9.14], "O58": [0.66, 8.84, 9.44], "O66": [9.83, 6.55, 8.6], "O67": [9.89, 9.05, 7.13], "O74": [4.63, 7.63, 7.6], "O77": [0.24, 1.47, 0.57], "O81": [1.45, 0.33, 8.12], "O82": [6.85, 6.1, 2.45], "O90": [8.53, 3.87, 1.87], "O91": [10.07, 3.85, 10.11], "O94": [3.99, 10.38, 7.61], "O96": [8.85, 5.47, 6.44], "O97": [10.0, 4.0, 4.35], "O99": [0.48, 3.99, 7.14], "O102": [9.24, 7.75, 3.59], "O106": [0.98, 3.45, 2.28], "O107": [6.69, 8.54, 8.95], "O108": [1.86, 3.66, 4.78], "O109": [9.85, 1.98, 2.86], "I110": [0.08, 6.24, 1.35]}}, {"charge": "−1", "unpaired_electrons": 0, "carriers": "some trapped elsewhere in the film", "lowest_of_the_charges_tried_at_fermi_levels": "above 5.10 eV", "formation_energy_in_r2scan_ev": 10.73, "correction_included_in_hse06_ev": 0.16, "bonds_of_the_added_I": "Al at 2.52, Al at 2.93 Å", "shortest_new_or_shortened_unbridged_contacts_between_the_films_cations": ["Al8–Al21 at 2.45 Å"], "trapped_pairs": [{"what": "a pair of electrons", "mainly_on": [{"atom": "Al8", "share": 0.28, "from_the_added_atom_angstrom": 6.6, "bonds": "O at 1.82, O at 1.92, O at 1.96, O at 2.06, Al at 2.45 Å"}, {"atom": "Al21", "share": 0.24, "from_the_added_atom_angstrom": 5.9, "bonds": "O at 1.84, O at 1.84, O at 1.88, O at 1.93, Al at 2.45 Å"}, {"atom": "O107", "share": 0.11, "from_the_added_atom_angstrom": 5.2, "bonds": "Al at 1.75, Al at 1.88, Al at 1.96 Å"}]}], "other_minima": [{"uncorrected_energy_over_this_in_hse06_ev": 0.18, "unpaired_electrons": 0}, {"uncorrected_energy_over_this_in_hse06_ev": 0.86, "unpaired_electrons": 2}], "unpaired_electrons_tried_in_either_method": [0, 2], "starts": {"HSE06": 3, "r²SCAN": 32}, "largest_force_ev_per_angstrom": 0.03, "relaxed_positions_of_atoms_that_moved_over_0.15_angstrom": {"Al2": [6.77, 7.4, 10.34], "Al8": [5.04, 9.22, 8.74], "Al14": [9.37, 7.14, 6.9], "Al17": [10.41, 10.17, 8.47], "Al18": [10.34, 4.97, 5.8], "Al21": [7.26, 10.25, 8.83], "Al22": [10.16, 3.06, 1.34], "Al26": [3.28, 3.63, 9.45], "Al27": [5.87, 2.11, 9.91], "Al28": [2.93, 1.37, 8.26], "Al29": [9.04, 5.12, 9.36], "Al33": [3.18, 6.71, 7.52], "Al36": [2.24, 9.28, 8.42], "Al38": [0.57, 7.14, 9.45], "Al41": [8.38, 3.62, 3.68], "Al43": [0.19, 2.43, 9.45], "O51": [1.5, 7.3, 3.75], "O54": [7.29, 4.51, 4.74], "O56": [7.36, 1.58, 9.19], "O57": [8.26, 4.01, 8.31], "O58": [0.73, 8.86, 9.4], "O62": [2.18, 6.58, 9.04], "O66": [9.88, 6.54, 8.58], "O70": [1.85, 2.73, 9.05], "O74": [4.66, 7.67, 7.66], "O77": [0.25, 1.46, 0.57], "O81": [1.4, 0.4, 8.18], "O82": [6.87, 6.08, 2.45], "O90": [8.53, 3.84, 1.87], "O91": [10.09, 3.83, 10.11], "O92": [7.71, 5.79, 10.32], "O93": [5.28, 6.4, 10.13], "O94": [3.77, 10.36, 7.58], "O96": [8.85, 5.51, 6.41], "O97": [10.01, 4.0, 4.34], "O99": [0.47, 4.01, 7.11], "O102": [9.26, 7.72, 3.58], "O106": [0.99, 3.45, 2.27], "O107": [6.82, 8.43, 8.93], "O108": [1.87, 3.67, 4.77], "O109": [9.85, 1.97, 2.86], "I110": [0.13, 6.24, 1.31]}}]}